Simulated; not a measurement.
{"material": "amorphous Sr₀.₇Sc₀.₃O₁.₁₅ on 4H-SiC", "family": "amorphous insulators on GaN and silicon carbide", "design": {"channel": "4H-SiC", "host": "Sr", "guest": "Sc", "share": 0.3, "nitrogen": 0}, "what": "one periodic stack of amorphous Sr₀.₇Sc₀.₃O₁.₁₅ and 4H-SiC(0001), with two interfaces", "formula": "Sc14Sr32C120H24O65Si120", "method": "Quenched from the melt with the learned potential PET-MAD, and partly relaxed in r²SCAN with the channel's inner planes held. The barriers use this stack's line-up, HSE06 edges for the channel, and dielectric-dependent PBE0 edges for the vibrating glass. The channel is two mirrored halves, whose backs are capped with hydrogen and face each other across a gap.", "check_against_measurements": {"summary": "Barriers for holes were compared with 18 photoemission values from three groups, mostly of simple oxides on GaN. A change of insulator within one group's values was 0.63 eV off, against 1.03 eV for predicting no change, but among the metal oxides alone it was hardly better than predicting no change. Barriers for electrons failed the same check (1.6 eV off, no better than no change), and oxynitrides, the interface's own dipole and the other properties are unchecked.", "properties": {"barrier for holes": {"bar": "missed, with an error in a change of 0.63 eV, where 0.5 was allowed and predicting no change gives 1.03", "least_change_taken_as_resolved": "0.65 eV"}}, "failed": {"barrier for electrons": "an error in a change of 1.63 eV, against a bar of 0.50 and 1.60 for predicting no change"}}, "known_limit": "Against 12 measured cases on GaN and SiC, ten of this method's conduction edges were within about 0.8 eV, as often high as low. MgO's was about 3 eV too low, and that of an oxide of Al and Ti 1.5 eV too high. So a change in the barrier for electrons between insulators was no better than predicting none.", "caveats": ["By our own rule, a cell is partly crystallised if its cations' strongest Bragg peak is over half a perfect crystal's. Glassy ones have 0.15 to 0.4 of it, and some lie between.", "The hybrid's gaps of these glasses can miss those of real films by about 2 eV either way. Silica's is 9.9 eV against a measured 8.9 (Afanas'ev and Stesmans, 2000), and MgO's barriers on GaN are 2.3 eV for holes and 0.1 for electrons, against a measured 1.2 and 2.8 (Supardan and colleagues, 2019)."], "quench_ps": 13.8, "partly_crystallised": false, "strongest_bragg_peak_of_the_cations": 0.262, "barriers_ev": {"electrons": 0.511, "holes": 1.155}, "r2scan_gap_at_one_k_point_ev": 1.598, "largest_force_left_ev_angstrom": 0.11, "structure_from_learned_potential": {"lattice_angstrom": [[9.228, 5.328, 0.0], [-9.228, 5.328, 0.0], [0.0, 0.0, 49.912]], "sites_fractional": [["Si", 0.9994, 0.5018, 0.5381], ["Si", 0.1647, 0.8377, 0.5507], ["Si", 0.0051, 0.0015, 0.55], ["Si", 0.1632, 0.3304, 0.5513], ["Si", 0.3256, 0.6609, 0.5515], ["Si", 0.3394, 0.1695, 0.5517], ["Si", 0.4995, 0.5009, 0.5511], ["Si", 0.6636, 0.8325, 0.5524], ["Si", 0.4976, 0.9986, 0.5497], ["Si", 0.6728, 0.335, 0.5504], ["Si", 0.8351, 0.6721, 0.5492], ["Si", 0.8294, 0.1646, 0.5423], ["C", 0.1661, 0.6701, 0.5362], ["C", 0.3324, 0.0004, 0.5372], ["C", 0.1702, 0.1686, 0.5376], ["C", 0.3294, 0.4974, 0.5377], ["C", 0.4964, 0.8299, 0.538], ["C", 0.5052, 0.3354, 0.5377], ["C", 0.6663, 0.6691, 0.5374], ["C", 0.8339, 0.9991, 0.5374], ["C", 0.6644, 0.1664, 0.5357], ["C", 0.8321, 0.5017, 0.5357], ["C", 0.0009, 0.836, 0.536], ["C", 0.9984, 0.3323, 0.5359], ["Si", 0.1682, 0.6691, 0.4979], ["Si", 0.3325, 0.0002, 0.4993], ["Si", 0.1687, 0.1673, 0.4995], ["Si", 0.3334, 0.4994, 0.4997], ["Si", 0.4991, 0.8316, 0.4997], ["Si", 0.5004, 0.3335, 0.4996], ["Si", 0.6659, 0.6674, 0.4995], ["Si", 0.8329, 0.9985, 0.4985], ["Si", 0.665, 0.1662, 0.4979], ["Si", 0.8315, 0.5005, 0.4976], ["Si", 0.0007, 0.8346, 0.4988], ["Si", 0.0006, 0.3326, 0.4971], ["C", 0.1667, 0.5, 0.4861], ["C", 0.3333, 0.8333, 0.4861], ["C", 0.1667, 1.0, 0.4861], ["C", 0.3333, 0.3333, 0.4861], ["C", 0.5, 0.6667, 0.4861], ["C", 0.5, 0.1667, 0.4861], ["C", 0.6667, 0.5, 0.4861], ["C", 0.8333, 0.8333, 0.4861], ["C", 0.6667, 1.0, 0.4861], ["C", 0.8333, 0.3333, 0.4861], ["C", 0.0, 0.6667, 0.4861], ["C", 0.0, 0.1667, 0.4861], ["Si", 0.1667, 0.5, 0.4482], ["Si", 0.3333, 0.8333, 0.4482], ["Si", 0.1667, 1.0, 0.4482], ["Si", 0.3333, 0.3333, 0.4482], ["Si", 0.5, 0.6667, 0.4482], ["Si", 0.5, 0.1667, 0.4482], ["Si", 0.6667, 0.5, 0.4482], ["Si", 0.8333, 0.8333, 0.4482], ["Si", 0.6667, 1.0, 0.4482], ["Si", 0.8333, 0.3333, 0.4482], ["Si", 0.0, 0.6667, 0.4482], ["Si", 0.0, 0.1667, 0.4482], ["C", 0.1667, 0.6667, 0.4355], ["C", 0.3333, 0.0, 0.4355], ["C", 0.1667, 0.1667, 0.4355], ["C", 0.3333, 0.5, 0.4355], ["C", 0.5, 0.8333, 0.4355], ["C", 0.5, 0.3333, 0.4355], ["C", 0.6667, 0.6667, 0.4355], ["C", 0.8333, 0.0, 0.4355], ["C", 0.6667, 0.1667, 0.4355], ["C", 0.8333, 0.5, 0.4355], ["C", 0.0, 0.8333, 0.4355], ["C", 0.0, 0.3333, 0.4355], ["Si", 0.1667, 0.6667, 0.3977], ["Si", 0.3333, 0.0, 0.3977], ["Si", 0.1667, 0.1667, 0.3977], ["Si", 0.3333, 0.5, 0.3977], ["Si", 0.5, 0.8333, 0.3977], ["Si", 0.5, 0.3333, 0.3977], ["Si", 0.6667, 0.6667, 0.3977], ["Si", 0.8333, 0.0, 0.3977], ["Si", 0.6667, 0.1667, 0.3977], ["Si", 0.8333, 0.5, 0.3977], ["Si", 0.0, 0.8333, 0.3977], ["Si", 0.0, 0.3333, 0.3977], ["C", 1.0, 0.5, 0.3852], ["C", 0.1667, 0.8333, 0.3852], ["C", 0.0, 0.0, 0.3852], ["C", 0.1667, 0.3333, 0.3852], ["C", 0.3333, 0.6667, 0.3852], ["C", 0.3333, 0.1667, 0.3852], ["C", 0.5, 0.5, 0.3852], ["C", 0.6667, 0.8333, 0.3852], ["C", 0.5, 1.0, 0.3852], ["C", 0.6667, 0.3333, 0.3852], ["C", 0.8333, 0.6667, 0.3852], ["C", 0.8333, 0.1667, 0.3852], ["Si", 1.0, 0.5, 0.3473], ["Si", 0.1667, 0.8333, 0.3473], ["Si", 0.0, 0.0, 0.3473], ["Si", 0.1667, 0.3333, 0.3473], ["Si", 0.3333, 0.6667, 0.3473], ["Si", 0.3333, 0.1667, 0.3473], ["Si", 0.5, 0.5, 0.3473], ["Si", 0.6667, 0.8333, 0.3473], ["Si", 0.5, 1.0, 0.3473], ["Si", 0.6667, 0.3333, 0.3473], ["Si", 0.8333, 0.6667, 0.3473], ["Si", 0.8333, 0.1667, 0.3473], ["C", 0.1667, 0.6667, 0.3346], ["C", 0.3333, 0.0, 0.3346], ["C", 0.1667, 0.1667, 0.3346], ["C", 0.3333, 0.5, 0.3346], ["C", 0.5, 0.8333, 0.3346], ["C", 0.5, 0.3333, 0.3346], ["C", 0.6667, 0.6667, 0.3346], ["C", 0.8333, 0.0, 0.3346], ["C", 0.6667, 0.1667, 0.3346], ["C", 0.8333, 0.5, 0.3346], ["C", 0.0, 0.8333, 0.3346], ["C", 0.0, 0.3333, 0.3346], ["H", 0.1667, 0.6667, 0.3132], ["H", 0.3333, 0.0, 0.3132], ["H", 0.1667, 0.1667, 0.3132], ["H", 0.3333, 0.5, 0.3132], ["H", 0.5, 0.8333, 0.3132], ["H", 0.5, 0.3333, 0.3132], ["H", 0.6667, 0.6667, 0.3132], ["H", 0.8333, 0.0, 0.3132], ["H", 0.6667, 0.1667, 0.3132], ["H", 0.8333, 0.5, 0.3132], ["H", 0.0, 0.8333, 0.3132], ["H", 0.0, 0.3333, 0.3132], ["Si", 0.0015, 0.5017, 0.008], ["Si", 0.1657, 0.8424, 0.9979], ["Si", 0.9851, 0.9916, 0.9988], ["Si", 0.1653, 0.3273, 0.9984], ["Si", 0.3313, 0.663, 0.9972], ["Si", 0.3371, 0.1702, 0.9991], ["Si", 0.5037, 0.5055, 0.9989], ["Si", 0.6676, 0.8343, 0.0073], ["Si", 0.5009, 0.004, 0.9971], ["Si", 0.6647, 0.3344, 0.9994], ["Si", 0.8438, 0.667, 0.9986], ["Si", 0.832, 0.1728, 0.9993], ["C", 0.1687, 0.672, 0.0112], ["C", 0.336, 0.0019, 0.0117], ["C", 0.162, 0.1602, 0.0113], ["C", 0.3321, 0.4993, 0.0115], ["C", 0.4974, 0.8326, 0.0108], ["C", 0.5013, 0.3381, 0.0125], ["C", 0.6738, 0.6693, 0.0123], ["C", 0.83, 0.0051, 0.0135], ["C", 0.6643, 0.1675, 0.0121], ["C", 0.8324, 0.4981, 0.0135], ["C", 0.9996, 0.8346, 0.0127], ["C", 0.002, 0.334, 0.0129], ["Si", 0.1679, 0.6686, 0.0505], ["Si", 0.334, 0.0011, 0.0496], ["Si", 0.1664, 0.1651, 0.0495], ["Si", 0.3329, 0.4993, 0.0496], ["Si", 0.4989, 0.8334, 0.0504], ["Si", 0.4995, 0.3336, 0.0501], ["Si", 0.6683, 0.6666, 0.0508], ["Si", 0.8335, 0.0015, 0.0513], ["Si", 0.6652, 0.1664, 0.0499], ["Si", 0.8324, 0.4995, 0.0513], ["Si", 0.0006, 0.8343, 0.0501], ["Si", 0.0004, 0.3327, 0.0511], ["C", 0.1667, 0.5, 0.0629], ["C", 0.3333, 0.8333, 0.0629], ["C", 0.1667, 1.0, 0.0629], ["C", 0.3333, 0.3333, 0.0629], ["C", 0.5, 0.6667, 0.0629], ["C", 0.5, 0.1667, 0.0629], ["C", 0.6667, 0.5, 0.0629], ["C", 0.8333, 0.8333, 0.0629], ["C", 0.6667, 1.0, 0.0629], ["C", 0.8333, 0.3333, 0.0629], ["C", 0.0, 0.6667, 0.0629], ["C", 0.0, 0.1667, 0.0629], ["Si", 0.1667, 0.5, 0.1009], ["Si", 0.3333, 0.8333, 0.1009], ["Si", 0.1667, 1.0, 0.1009], ["Si", 0.3333, 0.3333, 0.1009], ["Si", 0.5, 0.6667, 0.1009], ["Si", 0.5, 0.1667, 0.1009], ["Si", 0.6667, 0.5, 0.1009], ["Si", 0.8333, 0.8333, 0.1009], ["Si", 0.6667, 1.0, 0.1009], ["Si", 0.8333, 0.3333, 0.1009], ["Si", 0.0, 0.6667, 0.1009], ["Si", 0.0, 0.1667, 0.1009], ["C", 0.1667, 0.6667, 0.1135], ["C", 0.3333, 0.0, 0.1135], ["C", 0.1667, 0.1667, 0.1135], ["C", 0.3333, 0.5, 0.1135], ["C", 0.5, 0.8333, 0.1135], ["C", 0.5, 0.3333, 0.1135], ["C", 0.6667, 0.6667, 0.1135], ["C", 0.8333, 0.0, 0.1135], ["C", 0.6667, 0.1667, 0.1135], ["C", 0.8333, 0.5, 0.1135], ["C", 0.0, 0.8333, 0.1135], ["C", 0.0, 0.3333, 0.1135], ["Si", 0.1667, 0.6667, 0.1513], ["Si", 0.3333, 0.0, 0.1513], ["Si", 0.1667, 0.1667, 0.1513], ["Si", 0.3333, 0.5, 0.1513], ["Si", 0.5, 0.8333, 0.1513], ["Si", 0.5, 0.3333, 0.1513], ["Si", 0.6667, 0.6667, 0.1513], ["Si", 0.8333, 0.0, 0.1513], ["Si", 0.6667, 0.1667, 0.1513], ["Si", 0.8333, 0.5, 0.1513], ["Si", 0.0, 0.8333, 0.1513], ["Si", 0.0, 0.3333, 0.1513], ["C", 1.0, 0.5, 0.1638], ["C", 0.1667, 0.8333, 0.1638], ["C", 0.0, 0.0, 0.1638], ["C", 0.1667, 0.3333, 0.1638], ["C", 0.3333, 0.6667, 0.1638], ["C", 0.3333, 0.1667, 0.1638], ["C", 0.5, 0.5, 0.1638], ["C", 0.6667, 0.8333, 0.1638], ["C", 0.5, 1.0, 0.1638], ["C", 0.6667, 0.3333, 0.1638], ["C", 0.8333, 0.6667, 0.1638], ["C", 0.8333, 0.1667, 0.1638], ["Si", 1.0, 0.5, 0.2018], ["Si", 0.1667, 0.8333, 0.2018], ["Si", 0.0, 0.0, 0.2018], ["Si", 0.1667, 0.3333, 0.2018], ["Si", 0.3333, 0.6667, 0.2018], ["Si", 0.3333, 0.1667, 0.2018], ["Si", 0.5, 0.5, 0.2018], ["Si", 0.6667, 0.8333, 0.2018], ["Si", 0.5, 1.0, 0.2018], ["Si", 0.6667, 0.3333, 0.2018], ["Si", 0.8333, 0.6667, 0.2018], ["Si", 0.8333, 0.1667, 0.2018], ["C", 0.1667, 0.6667, 0.2144], ["C", 0.3333, 0.0, 0.2144], ["C", 0.1667, 0.1667, 0.2144], ["C", 0.3333, 0.5, 0.2144], ["C", 0.5, 0.8333, 0.2144], ["C", 0.5, 0.3333, 0.2144], ["C", 0.6667, 0.6667, 0.2144], ["C", 0.8333, 0.0, 0.2144], ["C", 0.6667, 0.1667, 0.2144], ["C", 0.8333, 0.5, 0.2144], ["C", 0.0, 0.8333, 0.2144], ["C", 0.0, 0.3333, 0.2144], ["H", 0.1667, 0.6667, 0.2359], ["H", 0.3333, 0.0, 0.2359], ["H", 0.1667, 0.1667, 0.2359], ["H", 0.3333, 0.5, 0.2359], ["H", 0.5, 0.8333, 0.2359], ["H", 0.5, 0.3333, 0.2359], ["H", 0.6667, 0.6667, 0.2359], ["H", 0.8333, 0.0, 0.2359], ["H", 0.6667, 0.1667, 0.2359], ["H", 0.8333, 0.5, 0.2359], ["H", 0.0, 0.8333, 0.2359], ["H", 0.0, 0.3333, 0.2359], ["O", 0.4895, 0.7018, 0.8368], ["O", 0.6706, 0.7906, 0.9026], ["O", 0.3708, 0.012, 0.8288], ["Sc", 0.0892, 0.1146, 0.6634], ["Sr", 0.4175, 0.103, 0.6708], ["Sr", 0.68, 0.8203, 0.6697], ["O", 0.3365, 0.5279, 0.791], ["O", 0.0674, 0.2644, 0.6437], ["Sc", 0.7285, 0.2764, 0.8813], ["Sc", 0.4574, 0.228, 0.8233], ["Sr", 0.4445, 0.481, 0.701], ["O", 0.0168, 0.567, 0.6804], ["O", 0.327, 0.6663, 0.9649], ["O", 0.1746, 0.4815, 0.8463], ["O", 0.4962, 0.5028, 0.5831], ["O", 0.2794, 0.8099, 0.8815], ["O", 0.5017, 0.374, 0.9185], ["O", 0.7063, 0.3352, 0.5822], ["O", 0.8215, 0.4965, 0.9009], ["Sr", 0.8035, 0.1234, 0.7118], ["Sr", 0.6225, 0.726, 0.797], ["O", 0.5009, 0.2463, 0.8644], ["O", 0.4455, 0.6364, 0.6488], ["Sc", 0.7559, 0.4866, 0.8083], ["Sc", 0.3614, 0.4823, 0.8315], ["Sc", 0.0376, 0.8869, 0.613], ["O", 0.5127, 0.0188, 0.5814], ["Sr", 0.7886, 0.9958, 0.8631], ["O", 0.2444, 0.5684, 0.7144], ["O", 0.8417, 0.1882, 0.9675], ["O", 0.6855, 0.2038, 0.9193], ["Sr", 0.8957, 0.4086, 0.9413], ["Sr", 0.6889, 0.1015, 0.7889], ["Sr", 0.2989, 0.8271, 0.9335], ["Sc", 0.5384, 0.1908, 0.6077], ["O", 0.0043, 0.9982, 0.5823], ["O", 0.298, 0.2617, 0.8119], ["O", 0.9206, 0.6095, 0.7334], ["Sr", 0.0097, 0.5756, 0.5976], ["Sr", 0.7055, 0.3708, 0.7431], ["Sc", 0.1337, 0.3619, 0.8823], ["Sr", 0.9517, 0.3405, 0.8252], ["O", 0.8622, 0.6463, 0.9676], ["O", 0.1514, 0.8281, 0.583], ["O", 0.1897, 0.7136, 0.7594], ["Sr", 0.8894, 0.1036, 0.6084], ["O", 0.6434, 0.2358, 0.7011], ["Sr", 0.6815, 0.6204, 0.6162], ["Sr", 0.7073, 0.6121, 0.9332], ["O", 0.2258, 0.8738, 0.7035], ["O", 0.8024, 0.4369, 0.846], ["Sr", 0.1681, 0.0647, 0.7253], ["O", 0.7153, 0.6284, 0.686], ["O", 0.914, 0.2661, 0.8744], ["O", 0.1566, 0.2095, 0.9021], ["O", 0.1644, 0.8566, 0.9659], ["Sr", 0.0423, 0.5999, 0.8742], ["Sr", 0.3248, 0.4677, 0.9383], ["O", 0.1515, 0.3108, 0.9666], ["Sr", 0.4658, 0.8244, 0.6129], ["O", 0.8883, 0.9195, 0.6361], ["O", 0.6082, 0.0504, 0.8705], ["O", 0.9557, 0.52, 0.7942], ["Sr", 0.3205, 0.762, 0.8056], ["Sr", 0.1378, 0.0625, 0.9411], ["Sc", 0.3594, 0.2552, 0.8919], ["O", 0.7989, 0.6577, 0.7858], ["O", 0.5555, 0.0633, 0.6351], ["O", 0.608, 0.2855, 0.7932], ["Sr", 0.0618, 0.077, 0.7929], ["Sr", 0.1055, 0.44, 0.7584], ["Sr", 0.7131, 0.0023, 0.9374], ["O", 0.9328, 0.9642, 0.9678], ["O", 0.5225, 0.5331, 0.9674], ["O", 0.8484, 0.2427, 0.7531], ["Sc", 0.1158, 0.6649, 0.7148], ["O", 0.3549, 0.1794, 0.9668], ["O", 0.6701, 0.8447, 0.5847], ["O", 0.565, 0.4837, 0.8235], ["O", 0.0216, 0.9002, 0.7603], ["O", 0.1963, 0.258, 0.7571], ["O", 0.1783, 0.0128, 0.6419], ["O", 0.5064, 0.0055, 0.9641], ["O", 0.2896, 0.6505, 0.5829], ["Sr", 0.191, 0.5016, 0.6666], ["O", 0.3576, 0.1769, 0.5841], ["O", 0.9631, 0.0014, 0.695], ["O", 0.3685, 0.4364, 0.873], ["O", 0.1641, 0.5161, 0.9074], ["Sc", 0.5192, 0.2097, 0.9392], ["O", 0.5495, 0.34, 0.6343], ["Sr", 0.7535, 0.4324, 0.6696], ["Sr", 0.7753, 0.7437, 0.732], ["Sc", 0.3799, 0.3847, 0.7744], ["Sr", 0.6451, 0.5252, 0.8699], ["O", 0.6705, 0.3416, 0.9671], ["Sc", 0.998, 0.7022, 0.769], ["Sr", 0.3167, 0.3383, 0.6152], ["O", 0.5325, 0.4799, 0.746], ["O", 0.2745, 0.2362, 0.6852], ["O", 0.3539, 0.0743, 0.9103], ["O", 0.1264, 0.3148, 0.5827], ["O", 0.5257, 0.8683, 0.7782], ["O", 0.8481, 0.6651, 0.5809], ["Sc", 0.4086, 0.0102, 0.8691], ["Sr", 0.9934, 0.7864, 0.6731], ["O", 0.9493, 0.6846, 0.63], ["Sr", 0.4256, 0.8219, 0.7345], ["Sr", 0.4303, 0.7013, 0.8812], ["O", 0.8623, 0.0732, 0.8173], ["O", 0.6449, 0.8671, 0.7147]]}, "structure_after_r2scan": {"lattice_angstrom": [[9.228, 5.328, 0.0], [-9.228, 5.328, 0.0], [0.0, 0.0, 49.912]], "sites_fractional": [["Si", 0.9979, 0.5005, 0.5384], ["Si", 0.1641, 0.8348, 0.5508], ["Si", 0.0059, 0.0003, 0.5509], ["Si", 0.1629, 0.3309, 0.5514], ["Si", 0.3286, 0.6607, 0.5505], ["Si", 0.3389, 0.1678, 0.5518], ["Si", 0.4993, 0.4995, 0.5509], ["Si", 0.6645, 0.8326, 0.5516], ["Si", 0.4959, 0.995, 0.5496], ["Si", 0.6699, 0.3331, 0.5504], ["Si", 0.8365, 0.6722, 0.5497], ["Si", 0.829, 0.1635, 0.5413], ["C", 0.1657, 0.6675, 0.5361], ["C", 0.3316, 0.9987, 0.5372], ["C", 0.1696, 0.1681, 0.5381], ["C", 0.3299, 0.4963, 0.5374], ["C", 0.4971, 0.8293, 0.5373], ["C", 0.5037, 0.3339, 0.5375], ["C", 0.6669, 0.6679, 0.5375], ["C", 0.8354, 0.9994, 0.5374], ["C", 0.6636, 0.1648, 0.536], ["C", 0.831, 0.5005, 0.536], ["C", 0.0011, 0.8354, 0.5362], ["C", 0.9981, 0.3318, 0.5355], ["Si", 0.1678, 0.6686, 0.4979], ["Si", 0.3321, 0.9997, 0.4995], ["Si", 0.1689, 0.1671, 0.4999], ["Si", 0.3336, 0.4989, 0.4996], ["Si", 0.4991, 0.8313, 0.4996], ["Si", 0.5002, 0.3332, 0.4997], ["Si", 0.6661, 0.6671, 0.4997], ["Si", 0.8333, 0.9986, 0.4985], ["Si", 0.6646, 0.1657, 0.498], ["Si", 0.8313, 0.5005, 0.4977], ["Si", 0.0009, 0.8348, 0.4991], ["Si", 0.0007, 0.3325, 0.4968], ["C", 0.1667, 0.5, 0.4861], ["C", 0.3333, 0.8333, 0.4861], ["C", 0.1667, 1.0, 0.4861], ["C", 0.3333, 0.3333, 0.4861], ["C", 0.5, 0.6667, 0.4861], ["C", 0.5, 0.1667, 0.4861], ["C", 0.6667, 0.5, 0.4861], ["C", 0.8333, 0.8333, 0.4861], ["C", 0.6667, 1.0, 0.4861], ["C", 0.8333, 0.3333, 0.4861], ["C", 0.0, 0.6667, 0.4861], ["C", 0.0, 0.1667, 0.4861], ["Si", 0.1667, 0.5, 0.4482], ["Si", 0.3333, 0.8333, 0.4482], ["Si", 0.1667, 1.0, 0.4482], ["Si", 0.3333, 0.3333, 0.4482], ["Si", 0.5, 0.6667, 0.4482], ["Si", 0.5, 0.1667, 0.4482], ["Si", 0.6667, 0.5, 0.4482], ["Si", 0.8333, 0.8333, 0.4482], ["Si", 0.6667, 1.0, 0.4482], ["Si", 0.8333, 0.3333, 0.4482], ["Si", 0.0, 0.6667, 0.4482], ["Si", 0.0, 0.1667, 0.4482], ["C", 0.1667, 0.6667, 0.4355], ["C", 0.3333, 0.0, 0.4355], ["C", 0.1667, 0.1667, 0.4355], ["C", 0.3333, 0.5, 0.4355], ["C", 0.5, 0.8333, 0.4355], ["C", 0.5, 0.3333, 0.4355], ["C", 0.6667, 0.6667, 0.4355], ["C", 0.8333, 0.0, 0.4355], ["C", 0.6667, 0.1667, 0.4355], ["C", 0.8333, 0.5, 0.4355], ["C", 0.0, 0.8333, 0.4355], ["C", 0.0, 0.3333, 0.4355], ["Si", 0.1667, 0.6667, 0.3977], ["Si", 0.3333, 0.0, 0.3977], ["Si", 0.1667, 0.1667, 0.3977], ["Si", 0.3333, 0.5, 0.3977], ["Si", 0.5, 0.8333, 0.3977], ["Si", 0.5, 0.3333, 0.3977], ["Si", 0.6667, 0.6667, 0.3977], ["Si", 0.8333, 0.0, 0.3977], ["Si", 0.6667, 0.1667, 0.3977], ["Si", 0.8333, 0.5, 0.3977], ["Si", 0.0, 0.8333, 0.3977], ["Si", 0.0, 0.3333, 0.3977], ["C", 1.0, 0.5, 0.3852], ["C", 0.1667, 0.8333, 0.3852], ["C", 0.0, 0.0, 0.3852], ["C", 0.1667, 0.3333, 0.3852], ["C", 0.3333, 0.6667, 0.3852], ["C", 0.3333, 0.1667, 0.3852], ["C", 0.5, 0.5, 0.3852], ["C", 0.6667, 0.8333, 0.3852], ["C", 0.5, 1.0, 0.3852], ["C", 0.6667, 0.3333, 0.3852], ["C", 0.8333, 0.6667, 0.3852], ["C", 0.8333, 0.1667, 0.3852], ["Si", 1.0, 0.5, 0.3473], ["Si", 0.1667, 0.8333, 0.3473], ["Si", 0.0, 0.0, 0.3473], ["Si", 0.1667, 0.3333, 0.3473], ["Si", 0.3333, 0.6667, 0.3473], ["Si", 0.3333, 0.1667, 0.3473], ["Si", 0.5, 0.5, 0.3473], ["Si", 0.6667, 0.8333, 0.3473], ["Si", 0.5, 1.0, 0.3473], ["Si", 0.6667, 0.3333, 0.3473], ["Si", 0.8333, 0.6667, 0.3473], ["Si", 0.8333, 0.1667, 0.3473], ["C", 0.1667, 0.6667, 0.3346], ["C", 0.3333, 0.0, 0.3346], ["C", 0.1667, 0.1667, 0.3346], ["C", 0.3333, 0.5, 0.3346], ["C", 0.5, 0.8333, 0.3346], ["C", 0.5, 0.3333, 0.3346], ["C", 0.6667, 0.6667, 0.3346], ["C", 0.8333, 0.0, 0.3346], ["C", 0.6667, 0.1667, 0.3346], ["C", 0.8333, 0.5, 0.3346], ["C", 0.0, 0.8333, 0.3346], ["C", 0.0, 0.3333, 0.3346], ["H", 0.1667, 0.6667, 0.3132], ["H", 0.3333, 0.0, 0.3132], ["H", 0.1667, 0.1667, 0.3132], ["H", 0.3333, 0.5, 0.3132], ["H", 0.5, 0.8333, 0.3132], ["H", 0.5, 0.3333, 0.3132], ["H", 0.6667, 0.6667, 0.3132], ["H", 0.8333, 0.0, 0.3132], ["H", 0.6667, 0.1667, 0.3132], ["H", 0.8333, 0.5, 0.3132], ["H", 0.0, 0.8333, 0.3132], ["H", 0.0, 0.3333, 0.3132], ["Si", 0.0008, 0.5011, 0.008], ["Si", 0.1664, 0.838, 0.9981], ["Si", 0.9896, 0.9949, 0.9986], ["Si", 0.1624, 0.3304, 0.9989], ["Si", 0.3334, 0.6603, 0.9974], ["Si", 0.3355, 0.169, 0.9983], ["Si", 0.5043, 0.5038, 0.9988], ["Si", 0.6677, 0.8329, 0.0074], ["Si", 0.5007, 0.0023, 0.9975], ["Si", 0.6668, 0.3337, 0.9988], ["Si", 0.8438, 0.6696, 0.9989], ["Si", 0.8297, 0.168, 0.9997], ["C", 0.1697, 0.6695, 0.0114], ["C", 0.3352, 0.0011, 0.0115], ["C", 0.1634, 0.1634, 0.011], ["C", 0.3332, 0.4978, 0.0119], ["C", 0.498, 0.832, 0.0111], ["C", 0.5017, 0.3358, 0.0119], ["C", 0.6727, 0.668, 0.0126], ["C", 0.8312, 0.0028, 0.0136], ["C", 0.6641, 0.1665, 0.0122], ["C", 0.8324, 0.499, 0.0132], ["C", 0.002, 0.836, 0.0126], ["C", 0.9984, 0.3325, 0.0133], ["Si", 0.1678, 0.6677, 0.0505], ["Si", 0.3338, 0.0012, 0.0494], ["Si", 0.1669, 0.1656, 0.0493], ["Si", 0.3332, 0.4988, 0.0496], ["Si", 0.4991, 0.8332, 0.0504], ["Si", 0.4994, 0.3328, 0.0496], ["Si", 0.6681, 0.6666, 0.0508], ["Si", 0.8334, 0.0008, 0.0512], ["Si", 0.665, 0.1664, 0.0498], ["Si", 0.8323, 0.4994, 0.0511], ["Si", 0.0011, 0.8347, 0.0499], ["Si", 0.9994, 0.3327, 0.0512], ["C", 0.1667, 0.5, 0.0629], ["C", 0.3333, 0.8333, 0.0629], ["C", 0.1667, 1.0, 0.0629], ["C", 0.3333, 0.3333, 0.0629], ["C", 0.5, 0.6667, 0.0629], ["C", 0.5, 0.1667, 0.0629], ["C", 0.6667, 0.5, 0.0629], ["C", 0.8333, 0.8333, 0.0629], ["C", 0.6667, 1.0, 0.0629], ["C", 0.8333, 0.3333, 0.0629], ["C", 0.0, 0.6667, 0.0629], ["C", 0.0, 0.1667, 0.0629], ["Si", 0.1667, 0.5, 0.1009], ["Si", 0.3333, 0.8333, 0.1009], ["Si", 0.1667, 1.0, 0.1009], ["Si", 0.3333, 0.3333, 0.1009], ["Si", 0.5, 0.6667, 0.1009], ["Si", 0.5, 0.1667, 0.1009], ["Si", 0.6667, 0.5, 0.1009], ["Si", 0.8333, 0.8333, 0.1009], ["Si", 0.6667, 1.0, 0.1009], ["Si", 0.8333, 0.3333, 0.1009], ["Si", 0.0, 0.6667, 0.1009], ["Si", 0.0, 0.1667, 0.1009], ["C", 0.1667, 0.6667, 0.1135], ["C", 0.3333, 0.0, 0.1135], ["C", 0.1667, 0.1667, 0.1135], ["C", 0.3333, 0.5, 0.1135], ["C", 0.5, 0.8333, 0.1135], ["C", 0.5, 0.3333, 0.1135], ["C", 0.6667, 0.6667, 0.1135], ["C", 0.8333, 0.0, 0.1135], ["C", 0.6667, 0.1667, 0.1135], ["C", 0.8333, 0.5, 0.1135], ["C", 0.0, 0.8333, 0.1135], ["C", 0.0, 0.3333, 0.1135], ["Si", 0.1667, 0.6667, 0.1513], ["Si", 0.3333, 0.0, 0.1513], ["Si", 0.1667, 0.1667, 0.1513], ["Si", 0.3333, 0.5, 0.1513], ["Si", 0.5, 0.8333, 0.1513], ["Si", 0.5, 0.3333, 0.1513], ["Si", 0.6667, 0.6667, 0.1513], ["Si", 0.8333, 0.0, 0.1513], ["Si", 0.6667, 0.1667, 0.1513], ["Si", 0.8333, 0.5, 0.1513], ["Si", 0.0, 0.8333, 0.1513], ["Si", 0.0, 0.3333, 0.1513], ["C", 1.0, 0.5, 0.1638], ["C", 0.1667, 0.8333, 0.1638], ["C", 0.0, 0.0, 0.1638], ["C", 0.1667, 0.3333, 0.1638], ["C", 0.3333, 0.6667, 0.1638], ["C", 0.3333, 0.1667, 0.1638], ["C", 0.5, 0.5, 0.1638], ["C", 0.6667, 0.8333, 0.1638], ["C", 0.5, 1.0, 0.1638], ["C", 0.6667, 0.3333, 0.1638], ["C", 0.8333, 0.6667, 0.1638], ["C", 0.8333, 0.1667, 0.1638], ["Si", 1.0, 0.5, 0.2018], ["Si", 0.1667, 0.8333, 0.2018], ["Si", 0.0, 0.0, 0.2018], ["Si", 0.1667, 0.3333, 0.2018], ["Si", 0.3333, 0.6667, 0.2018], ["Si", 0.3333, 0.1667, 0.2018], ["Si", 0.5, 0.5, 0.2018], ["Si", 0.6667, 0.8333, 0.2018], ["Si", 0.5, 1.0, 0.2018], ["Si", 0.6667, 0.3333, 0.2018], ["Si", 0.8333, 0.6667, 0.2018], ["Si", 0.8333, 0.1667, 0.2018], ["C", 0.1667, 0.6667, 0.2144], ["C", 0.3333, 0.0, 0.2144], ["C", 0.1667, 0.1667, 0.2144], ["C", 0.3333, 0.5, 0.2144], ["C", 0.5, 0.8333, 0.2144], ["C", 0.5, 0.3333, 0.2144], ["C", 0.6667, 0.6667, 0.2144], ["C", 0.8333, 0.0, 0.2144], ["C", 0.6667, 0.1667, 0.2144], ["C", 0.8333, 0.5, 0.2144], ["C", 0.0, 0.8333, 0.2144], ["C", 0.0, 0.3333, 0.2144], ["H", 0.1667, 0.6667, 0.2359], ["H", 0.3333, 0.0, 0.2359], ["H", 0.1667, 0.1667, 0.2359], ["H", 0.3333, 0.5, 0.2359], ["H", 0.5, 0.8333, 0.2359], ["H", 0.5, 0.3333, 0.2359], ["H", 0.6667, 0.6667, 0.2359], ["H", 0.8333, 0.0, 0.2359], ["H", 0.6667, 0.1667, 0.2359], ["H", 0.8333, 0.5, 0.2359], ["H", 0.0, 0.8333, 0.2359], ["H", 0.0, 0.3333, 0.2359], ["O", 0.514, 0.6775, 0.8368], ["O", 0.6822, 0.7689, 0.902], ["O", 0.3667, 0.975, 0.831], ["Sc", 0.1028, 0.0838, 0.6659], ["Sr", 0.4236, 0.0722, 0.6712], ["Sr", 0.6547, 0.754, 0.6683], ["O", 0.3503, 0.4921, 0.7917], ["O", 0.0657, 0.2262, 0.6467], ["Sc", 0.7344, 0.2466, 0.8804], ["Sc", 0.4578, 0.1895, 0.8241], ["Sr", 0.4387, 0.423, 0.7122], ["O", 0.018, 0.5271, 0.6835], ["O", 0.3342, 0.6582, 0.9653], ["O", 0.1867, 0.463, 0.8463], ["O", 0.4946, 0.4989, 0.5828], ["O", 0.2875, 0.7818, 0.8839], ["O", 0.5067, 0.3501, 0.9188], ["O", 0.6967, 0.3316, 0.5825], ["O", 0.8311, 0.4726, 0.8989], ["Sr", 0.8071, 0.0929, 0.7065], ["Sr", 0.6466, 0.6939, 0.7957], ["O", 0.5113, 0.2189, 0.865], ["O", 0.4267, 0.5981, 0.6442], ["Sc", 0.7596, 0.4514, 0.8085], ["Sc", 0.3696, 0.4536, 0.8313], ["Sc", 0.0138, 0.8487, 0.612], ["O", 0.5076, 0.0078, 0.5814], ["Sr", 0.7821, 0.9562, 0.8605], ["O", 0.2564, 0.5344, 0.7169], ["O", 0.8325, 0.1711, 0.9679], ["O", 0.6918, 0.184, 0.9194], ["Sr", 0.9141, 0.3813, 0.9395], ["Sr", 0.7138, 0.0845, 0.7845], ["Sr", 0.3077, 0.8097, 0.9343], ["Sc", 0.5337, 0.175, 0.6073], ["O", 0.0054, 0.9938, 0.5832], ["O", 0.2973, 0.2259, 0.8148], ["O", 0.9306, 0.5937, 0.7349], ["Sr", 0.0407, 0.5643, 0.5974], ["Sr", 0.738, 0.3487, 0.7432], ["Sc", 0.1403, 0.3332, 0.8818], ["Sr", 0.9638, 0.3124, 0.8247], ["O", 0.8631, 0.6582, 0.9677], ["O", 0.1504, 0.8175, 0.5829], ["O", 0.1938, 0.678, 0.7632], ["Sr", 0.8739, 0.0687, 0.6118], ["O", 0.643, 0.2056, 0.7014], ["Sr", 0.6802, 0.5735, 0.6158], ["Sr", 0.7082, 0.5816, 0.9328], ["O", 0.2352, 0.8343, 0.7049], ["O", 0.8016, 0.3912, 0.8441], ["Sr", 0.1819, 0.0226, 0.727], ["O", 0.7063, 0.5815, 0.6877], ["O", 0.9207, 0.2343, 0.8736], ["O", 0.1669, 0.1869, 0.9028], ["O", 0.1683, 0.8421, 0.9659], ["Sr", 0.0546, 0.5753, 0.8736], ["Sr", 0.3236, 0.4349, 0.9388], ["O", 0.1372, 0.3266, 0.9674], ["Sr", 0.4753, 0.8105, 0.6123], ["O", 0.853, 0.8586, 0.6338], ["O", 0.6107, 0.0177, 0.8719], ["O", 0.9146, 0.4419, 0.7871], ["Sr", 0.3502, 0.7424, 0.8065], ["Sr", 0.1352, 0.0174, 0.9387], ["Sc", 0.3691, 0.2327, 0.8919], ["O", 0.8673, 0.6665, 0.804], ["O", 0.572, 0.0561, 0.6346], ["O", 0.5826, 0.2468, 0.7901], ["Sr", 0.0695, 0.0276, 0.7967], ["Sr", 0.1349, 0.4002, 0.7584], ["Sr", 0.7268, 0.9845, 0.9367], ["O", 0.9459, 0.9746, 0.9673], ["O", 0.5255, 0.5291, 0.9673], ["O", 0.8742, 0.2068, 0.7478], ["Sc", 0.1193, 0.6289, 0.7171], ["O", 0.3467, 0.174, 0.9657], ["O", 0.6745, 0.8508, 0.5835], ["O", 0.5646, 0.4456, 0.8212], ["O", 0.0176, 0.8639, 0.7609], ["O", 0.2692, 0.2492, 0.7532], ["O", 0.1588, 0.9652, 0.6427], ["O", 0.5058, 0.0017, 0.9645], ["O", 0.2975, 0.6513, 0.582], ["Sr", 0.1968, 0.4667, 0.6691], ["O", 0.3575, 0.1735, 0.5841], ["O", 0.9751, 0.955, 0.6957], ["O", 0.3783, 0.4114, 0.8728], ["O", 0.1641, 0.4827, 0.9071], ["Sc", 0.5263, 0.1897, 0.9399], ["O", 0.5408, 0.316, 0.6345], ["Sr", 0.7512, 0.3976, 0.6691], ["Sr", 0.7965, 0.7356, 0.7285], ["Sc", 0.4263, 0.3583, 0.7788], ["Sr", 0.6564, 0.501, 0.8677], ["O", 0.6784, 0.3395, 0.9663], ["Sc", 0.0045, 0.6705, 0.7717], ["Sr", 0.3138, 0.3368, 0.6149], ["O", 0.5894, 0.4986, 0.7548], ["O", 0.2838, 0.198, 0.6874], ["O", 0.3607, 0.0506, 0.9106], ["O", 0.1224, 0.3223, 0.5827], ["O", 0.5496, 0.8434, 0.7779], ["O", 0.854, 0.6679, 0.5814], ["Sc", 0.4124, 0.9823, 0.871], ["Sr", 0.0, 0.748, 0.6729], ["O", 0.9481, 0.645, 0.6299], ["Sr", 0.4348, 0.7896, 0.735], ["Sr", 0.4401, 0.6742, 0.8811], ["O", 0.876, 0.0547, 0.8154], ["O", 0.645, 0.8397, 0.7114]]}, "definitions": "The barrier for holes is the channel's valence edge less the insulator's, and that for electrons is the insulator's conduction edge less the channel's. By our own rule, the glass's valence edge passes over one filled level for every 20 anions, which in oxides usually puts it 0.2 to 0.7 eV under the highest, and with nitrogen can put it further. Its conduction edge passes over up to as many empty levels that are spread over fewer than ten atoms.", "run_times": ["r²SCAN and HSE06 on the channel's crystal (8 atoms): 8 s on 16 vCPUs (Intel Xeon).", "melt, quench and vibrations of the glass with PET-MAD, 6 runs (101 atoms): 1,729 to 1,789 s each on 4 vCPUs (AMD EPYC).", "r²SCAN relaxation of the glass in the DFT code, 6 runs (101 atoms): 144 to 519 s each on 16 vCPUs (AMD EPYC, Intel Xeon).", "levels of the glass in the DFT code, once with HSE06 and twice with dielectric-dependent PBE0, 6 runs (101 atoms): 299 to 810 s each on 16 vCPUs (AMD EPYC, Intel Xeon).", "melt and quench of the insulator on the channel with PET-MAD, 10 runs (279 atoms): 1,372 to 1,769 s each on 16 vCPUs (AMD EPYC).", "r²SCAN relaxation of the stack in the DFT code, 10 runs (375 atoms): 233 to 799 s each on 16 vCPUs (Intel Xeon)."]}